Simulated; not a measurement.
{"formula": "MnRhTiSe4", "space_group": "Cm", "property": "lattice thermal conductivity", "of": {"temperature_K": 300}, "method": {"name": "the phonons' Boltzmann equation with three-phonon, four-phonon and isotope scattering but none by electrons or spins, and wave-like tunnelling between branches, on forces from r²SCAN", "program": "The DFT code, phono3py 4.13 and FourPhonon 1.3, with our own scripts for the force constants", "known_error": "In our test on six metals, against the lattice's part in published calculations that have the electrons' scattering, three came within 15% and three were about 2 to 4 times too high, and four carbides and nitrides that we checked for their high values were 4 to 9 times too high."}, "notes": ["The crystal is taken as perfectly ordered, and any mixing of its elements on one kind of site, as in a solid solution, would usually lower the conductivity, and greatly if their masses differ widely.", "The conductivity is a mean over directions, for the perfect lattice as it is at 0 K, whether or not that survives to this temperature.", "The force constants were fitted to the forces in 206 randomly displaced supercells, without the long-range forces of Born charges, which need a gap.", "The forces are those of the ferrimagnetic state that was calculated, at 0 K. Heat that the spins carry is left out, and so is their scattering of phonons. That scattering would lower the lattice's part, above all where the spins are disordered.", "In r²SCAN the crystal has no gap, or one of under 0.1 eV. Heat that electrons carry, which is most of a good metal's, is left out, and so is their scattering of phonons. In our test, InAs, InSb and black phosphorus, whose calculated gaps are under 0.1 eV, came within 13% of their measured conductivities. Cu, TiC and θ-TaN came within 15% of the lattice's part in published calculations that have that scattering, but W was 4 times as high. Al was about 2 to 3.5 times as high as published even without it. TiN, HfN, TaC and NbC, which were checked for their high values, were 4 to 9 times as high as published lattice parts.", "The strongest bonds set the cubic forces' share, which says little of a loosely held atom.", "The carriers' medians are weighted by the heat that each mode carries, and that of the free path needn't be the product of the other two. These medians follow whichever modes still carry the heat, so more scattering can raise them.", "Branches are counted from the lowest at each wavevector.", "The phonons' mesh has 1,530 wavevectors, and a listed mode's share of the heat is that of all its equivalent wavevectors together. The modes nearest Γ also stand for the longer waves that the mesh misses, so their shares, and those of the lowest frequencies, depend on the mesh.", "Tunnelling between branches is in the conductivity, and is left out of the shares of the heat and of the medians.", "An element's sites are numbered in the order in which the structure lists them.", "The heat capacity and the diffusivity too are the vibrations' alone.", "The supercells' electrons are smeared by 0.2 eV, which weakens any anomaly that comes from the Fermi surface.", "Wavevectors q are in the reciprocal axes of the conventional cell.", "The remaining notes are on the crystal's structure and ground state.", "Without a U, r²SCAN can turn an insulating sulfide or selenide with moments into a metal, as r²SCAN did GaV₄S₈ in our tests, though most such metals had no gap in HSE06 either.", "r²SCAN can give a metal moments that are too large, or that the real one lacks, and can choose the wrong order."], "values": {"conductivity_W_per_m_K": 1.5, "conductivity_by_axis_W_per_m_K": {"a": 1.2, "b": 2.0, "c": 1.3}, "isotopically_pure_conductivity_W_per_m_K": 1.5, "conductivity_in_100_nm_grains_W_per_m_K": 1.3, "conductivity_by_axis_within_one_100_nm_grain_W_per_m_K": {"a": 0.94, "b": 1.8, "c": 1.1}, "frequency_below_which_heat_is_carried_in_100_nm_grains_cm-1": {"50%": 55, "90%": 122}, "percent_of_heat_by_the_lowest_three_branches_in_100_nm_grains": 74, "lattice_thermal_diffusivity_mm2_per_s": 0.76, "isochoric_heat_capacity_MJ_per_m3_K": 1.99, "heat_carriers": {"median_free_path_nm": 11, "median_speed_km_per_s": 2.1, "median_lifetime_ps": 4.7, "percent_of_heat_capacity_that_carries_half_the_heat": 1.2}, "frequency_below_which_heat_is_carried_cm-1": {"50%": 48, "90%": 113}, "percent_of_heat_by_frequency_cm-1": {"0 to 20": 10, "20 to 40": 29, "40 to 60": 25, "60 to 80": 12, "80 to 100": 10, "100 to 120": 6, "120 to 140": 3, "140 to 160": 2, "over 160": 4}, "percent_of_heat_by_branch": {"1": 19, "2": 28, "3": 31, "4": 4, "5": 4, "6": 3, "7 to 21": 10}, "modes_that_carry_the_most_heat": [{"branch": 3, "at": "q = (1/5, 0, 0)", "equivalent_wavevectors": 2, "frequency_cm-1": 22, "speed_km_per_s": 3.9, "lifetime_ps": 46, "percent_of_heat": 3.4}, {"branch": 3, "at": "q = (0, 1/17, 0)", "equivalent_wavevectors": 2, "frequency_cm-1": 25, "speed_km_per_s": 4.5, "lifetime_ps": 22, "percent_of_heat": 2.3}, {"branch": 3, "at": "q = (0, 0, 1/9)", "equivalent_wavevectors": 2, "frequency_cm-1": 29, "speed_km_per_s": 4.2, "lifetime_ps": 20, "percent_of_heat": 2.0}, {"branch": 3, "at": "q = (0, 1/17, 1/9)", "equivalent_wavevectors": 4, "frequency_cm-1": 37, "speed_km_per_s": 4.1, "lifetime_ps": 12, "percent_of_heat": 1.9}, {"branch": 3, "at": "q = (1/5, 1/17, −1/9)", "equivalent_wavevectors": 4, "frequency_cm-1": 36, "speed_km_per_s": 4.1, "lifetime_ps": 10, "percent_of_heat": 1.6}, {"branch": 2, "at": "q = (1/5, 1/17, 0)", "equivalent_wavevectors": 4, "frequency_cm-1": 19, "speed_km_per_s": 2.5, "lifetime_ps": 28, "percent_of_heat": 1.6}, {"branch": 2, "at": "q = (0, 1/17, 0)", "equivalent_wavevectors": 2, "frequency_cm-1": 14, "speed_km_per_s": 2.5, "lifetime_ps": 39, "percent_of_heat": 1.3}, {"branch": 3, "at": "q = (1/5, 1/17, 0)", "equivalent_wavevectors": 4, "frequency_cm-1": 31, "speed_km_per_s": 4.0, "lifetime_ps": 9.2, "percent_of_heat": 1.3}], "heat_capacity_weighted_anharmonic_linewidth_percent_of_frequency": 3.2, "cubic_forces_at_classical_thermal_displacements_percent_of_harmonic": 21, "four_phonon_percent_of_heat_carrying_phonons_scattering": 4, "tunnelling_percent_of_conductivity": 11}, "structure": {"cell": {"a": 13.627, "b": 3.622, "c": 6.224, "beta": 115.57}, "sites": [["Mn", "2a", 0, 0, 0], ["Rh", "2a", 0.2539, 0, 0.2916], ["Ti", "2a", 0.7456, 0, 0.6854], ["Se", "2a", 0.1146, 0, 0.4598], ["Se", "2a", 0.3567, 0, 0.0163], ["Se", "2a", 0.6402, 0, 0.985], ["Se", "2a", 0.8812, 0, 0.5307]], "relaxed_in": "r²SCAN", "starting_structure": "a calculated one from the Open Quantum Materials Database"}, "ground_state": {"method": "r²SCAN", "program": "dft", "energy_above_hull_meV_per_atom": 39, "magnetic_order": "ferrimagnetic"}, "notes_on_the_results": {"notes": ["The conductivity would be 4% higher without four-phonon scattering, and unchanged in the relaxation-time approximation.", "Our own correction for the longest sound waves, which phono3py's mesh samples poorly, gives 10% of the conductivity.", "The grains' walls are taken to scatter every phonon. The conductivity in grains includes 0.17 W/(m K) of tunnelling, which was calculated again with the walls' scattering added to the modes' widths. The values by axis within one grain include tunnelling.", "Tunnelling isn't calculated again for the mean values without four-phonon scattering and with one isotope of each element, but is held at 0.17 W/(m K).", "By the fitted force constants, the lowest optical mode at Γ is 86 cm⁻¹, moving the atoms mostly along b, with 57% of its kinetic energy on Se (26% on Se1 and 25% on Se4), 25% on Rh and 16% on Ti; and the lowest mode of the waves that double the cell, at the zone-boundary point q = (1, 0, 0), is 38 cm⁻¹, moving the atoms mostly along b, with 60% of its kinetic energy on Se (23% on Se4 and 17% on Se1) and 30% on Rh. Under 40 cm⁻¹ the fit can be off by tens of cm⁻¹, and can hide a weak instability. A mode can be low because its atoms are heavy, so these shares needn't show which atom is held most loosely.", "A separate calculation of its harmonic spectrum, by frozen waves, found no imaginary mode at its own wavevectors."]}, "run_times": {"this_property": ["Drawing of randomly displaced supercells: 1 s on 4 vCPUs (Intel Xeon).", "r²SCAN single point, 210 runs (spin-polarised): from 22 s (21 atoms, 36 k-points) to 2.2 min (35 atoms, 60 k-points) on 16 vCPUs (AMD EPYC), summing to 3.0 h.", "phono3py and FourPhonon, phonon Boltzmann transport with three-phonon scattering and randomly sampled four-phonon processes, after a fit of force constants to given forces (7 atoms, 1,530 three-phonon q-points): 5.9 min on 16 vCPUs (AMD EPYC).", "Together these used 50 vCPU-hours."]}}